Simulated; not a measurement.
{"formula": "RbGeVTe3", "space_group": "P2_1/m", "property": "electric field gradients and quadrupole couplings", "method": {"name": "r²SCAN+rVV10", "program": "dft", "known_error": "In our tests on 74 crystals, none a known magnet or with a U, 83 quadrupole couplings lay typically 10% from the measured ones, but small ones can be far off, and in four salts with nearly degenerate d orbitals Fe's Mössbauer splittings were mostly 1.6 to 3 times too large."}, "notes": ["The gradients are for atoms at rest. Vzz is the tensor's principal value of largest size. A coupling is the size of eQVzz/h, for the isotope's tabulated quadrupole moment Q (Stone, IAEA, INDC(NDS)-0833, 2021). A site's number counts its element's sites in the structure's order.", "Spin–orbit coupling is left out, which can move the gradients at and beside Te. In our tests it moved some heavy elements' by next to nothing, and Bi's in Bi₂Se₃ by over half.", "The gradients are those of the magnetic state, whose order, uneven filling of the orbitals or slight distortion can give a site a gradient or an asymmetry that the structure's symmetry forbids. Where it makes a site's atoms differ, the largest is given. An NQR line leaves out the hyperfine field of that order, which would split it.", "The remaining notes are on the crystal's structure and ground state.", "r²SCAN+rVV10 can choose the wrong magnetic order, or give one to a crystal that really has none."], "caution": "The crystal's structure or ground state is in some doubt; see the notes after the results.", "values": {"sites": {"Rb": {"Vzz_1e21_V_per_m2": -3.13, "asymmetry": 0.63, "isotope": "87Rb", "quadrupole_coupling_size_MHz": 10.1, "highest_NQR_line_MHz": 5.38}, "Ge": {"Vzz_1e21_V_per_m2": -7.62, "asymmetry": 0.14, "isotope": "73Ge", "quadrupole_coupling_size_MHz": 36.1, "highest_NQR_line_MHz": 6.01}, "V": {"Vzz_1e21_V_per_m2": 2.99, "asymmetry": 0.54, "Vzz_axis": "at 22° to its shortest bond (to Te)", "isotope": "51V", "quadrupole_coupling_size_MHz": 3.76, "highest_NQR_line_MHz": 0.781}, "Te1": {"Vzz_1e21_V_per_m2": -10.4, "asymmetry": 0.44}, "Te2": {"Vzz_1e21_V_per_m2": 30.8, "asymmetry": 0.17}, "Te3": {"Vzz_1e21_V_per_m2": -18.2, "asymmetry": 0.74}}}, "structure": {"cell": {"a": 9.137, "b": 4.067, "c": 11.12, "beta": 113.21}, "sites": [["Rb", "2e", 0.0656, 0.25, 0.2776], ["Ge", "2e", 0.4323, 0.25, 0.5493], ["V", "2e", 0.5243, 0.25, 0.1319], ["Te", "2e", 0.2864, 0.25, 0.8978], ["Te", "2e", 0.6404, 0.25, 0.7943], ["Te", "2e", 0.7484, 0.25, 0.4063]], "relaxed_in": "r²SCAN+rVV10", "starting_structure": "a calculated one from the Alexandria database"}, "ground_state": {"method": "r²SCAN+rVV10", "program": "dft", "energy_above_hull_meV_per_atom": 42, "magnetic_order": "ferromagnetic", "kind_of_order_is_decided_in_this_method": false}, "notes_on_the_results": {"notes": ["By Löwdin's projections, V's d orbitals hold 3.79 electrons, and dxy + dx²−y² − (dxz + dyz)/2 − dz² is +0.17, with z along the axis of Vzz. These counts move charge from anions to cations, so they compare only between sites with like neighbours, and to about 0.03 electron. A positive imbalance makes Vzz more positive, but uneven p orbitals, which aren't counted, often outweigh it.", "The remaining notes are on the crystal's structure and ground state.", "The magnetic order is undecided, since the lowest states are too close to rank with confidence.", "Calculated moments can open a gap as narrow as this crystal's in one that is really a metal, as r²SCAN's do in TaSe₂, though a real gap may also be wider."]}, "run_times": {"this_property": ["r²SCAN+rVV10 single point with electric field gradients (12 atoms, 120 k-points, spin-polarised): 43 s on 16 vCPUs (Intel Xeon).", "r²SCAN+rVV10 single point (12 atoms, 120 k-points, spin-polarised): 41 s on 16 vCPUs (Intel Xeon).", "Together these used 22 vCPU-minutes."]}}